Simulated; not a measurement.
{"material": "amorphous SiO₂/largely crystalline HfO₂ with an oxide layer of 50% Dy and 50% V", "family": "dipole layers between amorphous silica and largely crystalline hafnia", "design": {"dopant": "Dy", "codopant": "V", "share": 50}, "added_cations_1e14_per_cm2": {"Dy": 3.63, "V": 3.63}, "method": "Learned potentials made this structure. NEP89 quenched the two films, and PET-MAD relaxed them, and then, with every mass set to 25 u, melted the middle of the stack at 5000 K, held it at 3200 K for 4.5 ps, cooled it to 1400 K in 9 ps and then to 100 K, and relaxed it. r²SCAN in our DFT code at 500 eV (PAW, Γ point, dipole correction) then relaxed it for up to 12 steps, towards 0.12 eV/Å. Atoms tagged 0 stayed where the potentials put them, and those tagged 2 moved as one body. The undoped stacks' and crystalline oxides' values were calculated beforehand in our DFT code, with the same PAW files. A threshold shift is the vacuum step of a blank, which is the same stack with a layer of HfO₂, less this stack's. The learned potential is poor for open 4f shells, so it melted Y in place of Dy, and only the DFT relaxation tells the two apart. There Dy is trivalent, with its 4f electrons held in the core, so their levels are left out of the gap.", "check_against_measurements": "This method missed its check: for six elements, differences between mean shifts were 0.32 V off, where 0.25 was allowed and predicting no change gives 0.44. That supports a large change's direction, and not its size. The other quantities are unchecked. Measured with Dy alone, in other stacks: about −0.25 V from a 1 nm cap, of which an unknown share reached the interface (Van Elshocht et al., Journal of Vacuum Science and Technology B 27, 209, 2009). No measured shift was compared for V.", "limits": "There is no silicon channel, gate metal or fixed charge, and the layer was put at the interface by hand. The potentials have no explicit long-range electrostatics. PET-MAD's energies favour large dipoles more than r²SCAN's do, so it probably exaggerates differences between layers. The slab's free faces can set its gap. The melt's height is fixed by an assumed volume for each oxide, which the added thickness mostly repeats.", "note": "This is one small glass. Its step scatters from glass to glass by 0.6 to 1.2 V, depending on the layer, so only the mean of many is a prediction. A state's shares are as our DFT code divides it among the atoms, and another division would give other shares.", "caution": "Some of these results are doubtful; see the notes after them.", "zero_of_the_shifts": "The blank only adds HfO₂ to HfO₂, which should shift nothing, yet its vacuum step lies 0.26 ± 0.05 V from that of the stack with no layer, for an unknown cause. So the zero of these shifts is unsure by about that much, and those from the blank were mostly more negative than the measured ones.", "threshold_shift_of_all_cells_V": {"mean": -0.297, "standard_error": 0.083, "cells": 126, "mean_from_the_stack_with_no_layer": -0.037}, "r2SCAN": {"vacuum_step_hafnia_less_silica_eV": -2.233, "slab_gap_eV": 1.369, "highest_filled_state_shares": {"O": 0.95, "Si": 0.04, "Hf": 0.0, "Dy": 0.01, "V": 0.0}, "lowest_empty_state_shares": {"O": 0.27, "Si": 0.01, "Hf": 0.0, "Dy": 0.01, "V": 0.71}, "threshold_shift_V": 1.466, "largest_force_left_eV_per_angstrom": 0.474, "dopants": {"Dy": {"effective_coordination_number": 5.04, "oxygen_bond_angstrom": 2.227, "share_of_its_oxygens_on_Si": 0.33, "share_of_its_oxygens_on_Hf": 0.56}, "V": {"effective_coordination_number": 4.0, "oxygen_bond_angstrom": 1.731, "share_of_its_oxygens_on_Si": 0.2, "share_of_its_oxygens_on_Hf": 0.53}}, "Si_O_Si_bridges": 43, "oxygens_on_one_Si": 10, "O_O_bonds": 0}, "structure_from_the_learned_potentials": {"cell_angstrom": [10.5, 10.5, 30.0], "elements": "O Si Si O O Si Si O O Si O O O O O O Si Si O O O O O Si O O O O O Si O O Si Si Si O O O O O Si O Si O O Si O Si O O O O O O Si Si Si O Si O Si O O O O O Si Si Si O O O O O Hf O O O O O Hf O Hf O Hf O O O O Hf O O O O O Hf O Hf Hf O Hf O O Hf Hf O O O O Hf O O Hf O O Hf Hf O Hf Hf O Hf Hf O O O Hf O O O O Hf O Hf O O Hf Hf O O O O O O O O O O O O O Dy V V O O O O O V Dy O V O Dy O Dy O", "tags": "100010010110110111110011000011111010011100101100100110011100101100100111222212212121221211222221122221211212112212211212111111212112211222111111111111111111111111111111", "positions_angstrom": [[1.354, 2.867, 10.944], [0.858, 0.258, 6.735], [0.683, 7.931, 6.387], [0.767, 7.976, 8.017], [7.919, 3.178, 13.343], [5.648, 7.048, 6.641], [1.409, 3.101, 6.8], [4.512, 6.117, 10.483], [6.904, 7.275, 5.589], [3.671, 0.981, 11.597], [9.914, 9.819, 12.821], [8.52, 2.298, 8.262], [3.506, 2.31, 12.535], [5.186, 0.375, 11.71], [2.857, 6.079, 8.106], [2.64, 10.355, 12.151], [5.945, 6.465, 14.746], [6.854, 3.649, 14.464], [9.073, 7.686, 11.46], [2.065, 8.769, 10.143], [10.346, 3.455, 6.542], [1.143, 9.414, 5.853], [2.815, 4.306, 14.127], [9.22, 9.306, 11.39], [4.306, 6.373, 5.985], [8.108, 4.556, 7.041], [7.948, 8.412, 7.674], [8.141, 2.042, 5.789], [7.814, 10.095, 11.48], [7.79, 2.708, 9.658], [7.809, 5.34, 11.825], [5.481, 6.63, 13.184], [5.133, 7.07, 11.635], [8.178, 8.204, 6.053], [6.47, 0.147, 10.76], [1.36, 10.481, 8.257], [1.685, 6.778, 5.859], [3.335, 1.418, 10.07], [6.149, 9.584, 9.589], [7.022, 5.22, 14.841], [8.206, 0.493, 6.343], [6.148, 6.028, 7.789], [8.712, 4.039, 12.203], [6.993, 0.261, 7.437], [0.491, 4.063, 16.653], [2.558, 8.787, 11.681], [1.627, 2.932, 8.387], [8.802, 3.104, 6.866], [10.091, 9.585, 10.045], [5.395, 8.51, 7.371], [6.852, 3.969, 9.292], [8.8, 3.089, 10.868], [1.924, 5.901, 10.615], [9.749, 0.4, 6.857], [2.838, 5.842, 6.512], [2.422, 2.758, 9.772], [7.952, 6.635, 10.887], [6.574, 7.462, 11.015], [6.639, 9.308, 8.106], [1.596, 1.596, 6.167], [3.879, 3.095, 13.886], [2.412, 4.269, 6.227], [4.078, 8.271, 11.801], [6.794, 1.56, 10.112], [9.667, 7.594, 5.863], [8.064, 9.692, 5.348], [3.17, 5.586, 9.672], [0.899, 9.18, 9.108], [7.376, 5.182, 8.358], [8.263, 6.141, 9.358], [10.09, 4.561, 12.772], [3.497, 3.984, 9.701], [4.551, 6.488, 22.841], [4.221, 8.238, 24.652], [3.072, 9.988, 24.226], [7.03, 4.738, 24.605], [1.708, 7.375, 15.516], [9.474, 8.241, 24.649], [7.073, 9.991, 22.646], [6.98, 2.787, 15.796], [0.409, 1.238, 23.119], [0.625, 4.754, 20.896], [5.666, 4.737, 23.127], [8.408, 8.101, 20.303], [3.076, 2.988, 24.223], [1.778, 4.743, 24.602], [8.637, 10.223, 18.86], [7.078, 6.482, 22.644], [0.652, 2.984, 19.071], [7.336, 9.991, 20.503], [4.549, 2.988, 22.833], [4.547, 9.991, 22.841], [9.8, 6.492, 22.836], [1.776, 1.238, 24.592], [9.473, 4.743, 24.652], [2.061, 9.938, 20.548], [3.383, 2.649, 18.868], [8.329, 6.488, 24.229], [5.664, 1.24, 23.131], [9.471, 1.234, 24.647], [8.327, 2.989, 24.234], [8.448, 4.941, 20.236], [1.823, 2.992, 22.639], [9.923, 4.646, 18.881], [2.074, 2.982, 20.527], [7.079, 2.989, 22.648], [3.132, 4.73, 20.551], [9.799, 2.992, 22.844], [3.187, 1.188, 20.887], [0.478, 8.067, 14.301], [9.793, 9.988, 22.831], [7.032, 8.238, 24.598], [9.945, 1.266, 19.378], [1.823, 9.985, 22.639], [1.828, 6.488, 22.639], [7.336, 3.018, 20.509], [7.148, 6.475, 20.559], [4.218, 1.243, 24.652], [4.57, 8.187, 19.371], [3.075, 6.487, 24.227], [5.91, 8.257, 21.007], [4.637, 1.088, 19.458], [1.925, 6.437, 20.414], [6.068, 2.723, 18.98], [8.686, 5.532, 17.33], [0.37, 6.51, 18.93], [0.414, 4.742, 23.125], [9.514, 6.791, 14.838], [1.78, 8.24, 24.596], [9.763, 1.541, 17.132], [0.686, 10.061, 19.009], [8.327, 9.988, 24.228], [7.029, 1.242, 24.607], [9.955, 8.449, 19.055], [3.178, 8.124, 20.812], [4.22, 4.734, 24.646], [0.413, 8.242, 23.121], [5.661, 8.239, 23.127], [0.69, 1.221, 20.998], [3.287, 6.616, 18.713], [5.989, 4.692, 20.956], [3.465, 9.902, 19.031], [8.613, 2.857, 18.84], [8.308, 0.392, 14.99], [5.389, 3.585, 13.776], [5.981, 9.958, 19.034], [1.56, 7.974, 12.664], [0.198, 9.839, 15.269], [9.176, 8.078, 17.175], [4.048, 3.953, 16.872], [0.074, 1.978, 14.61], [2.749, 5.653, 16.016], [9.772, 0.384, 14.325], [3.671, 2.288, 16.826], [4.644, 6.37, 15.651], [8.474, 1.275, 20.822], [1.945, 1.723, 16.811], [0.642, 8.255, 20.884], [5.939, 6.607, 18.995], [0.448, 2.413, 16.307], [1.555, 4.515, 12.168], [4.895, 1.208, 17.292], [8.499, 6.847, 16.221], [3.791, 2.018, 15.107], [4.669, 4.703, 19.011], [5.968, 1.197, 21.021], [7.344, 1.519, 17.317], [6.966, 7.52, 15.557]]}, "structure_after_r2SCAN": {"cell_angstrom": [10.5, 10.5, 30.0], "elements": "O Si Si O O Si Si O O Si O O O O O O Si Si O O O O O Si O O O O O Si O O Si Si Si O O O O O Si O Si O O Si O Si O O O O O O Si Si Si O Si O Si O O O O O Si Si Si O O O O O Hf O O O O O Hf O Hf O Hf O O O O Hf O O O O O Hf O Hf Hf O Hf O O Hf Hf O O O O Hf O O Hf O O Hf Hf O Hf Hf O Hf Hf O O O Hf O O O O Hf O Hf O O Hf Hf O O O O O O O O O O O O O Dy V V O O O O O V Dy O V O Dy O Dy O", "tags": "100010010110110111110011000011111010011100101100100110011100101100100111222212212121221211222221122221211212112212211212111111212112211222111111111111111111111111111111", "positions_angstrom": [[1.389, 2.635, 10.898], [0.858, 0.258, 6.735], [0.683, 7.931, 6.387], [0.767, 7.976, 8.017], [8.285, 3.21, 13.406], [5.648, 7.048, 6.641], [1.409, 3.101, 6.8], [4.568, 6.027, 10.439], [6.904, 7.275, 5.589], [3.706, 0.868, 11.451], [10.057, 9.883, 12.576], [8.52, 2.298, 8.262], [3.581, 2.274, 12.283], [5.216, 0.301, 11.676], [2.857, 6.079, 8.106], [2.69, 10.284, 12.085], [5.861, 6.237, 14.753], [7.024, 3.368, 14.396], [9.123, 7.664, 11.479], [2.032, 8.726, 10.151], [10.346, 3.455, 6.542], [1.143, 9.414, 5.853], [3.111, 3.978, 14.104], [9.231, 9.282, 11.29], [4.306, 6.373, 5.985], [8.108, 4.556, 7.041], [7.948, 8.412, 7.674], [8.141, 2.042, 5.789], [7.819, 10.018, 11.488], [7.826, 2.728, 9.668], [7.973, 5.331, 11.902], [5.427, 6.384, 13.179], [5.138, 6.946, 11.643], [8.178, 8.204, 6.053], [6.517, 0.12, 10.753], [1.36, 10.481, 8.257], [1.685, 6.778, 5.859], [3.405, 1.289, 9.911], [6.182, 9.551, 9.598], [6.843, 4.901, 14.959], [8.206, 0.493, 6.343], [6.148, 6.028, 7.789], [8.95, 4.055, 12.178], [6.993, 0.261, 7.437], [0.609, 3.38, 16.496], [2.568, 8.702, 11.676], [1.627, 2.932, 8.387], [8.802, 3.104, 6.866], [10.02, 9.557, 9.918], [5.395, 8.51, 7.371], [6.852, 3.969, 9.292], [8.882, 3.132, 10.83], [1.995, 5.83, 10.66], [9.749, 0.4, 6.857], [2.838, 5.842, 6.512], [2.449, 2.623, 9.711], [7.996, 6.595, 10.918], [6.601, 7.381, 11.108], [6.639, 9.308, 8.106], [1.596, 1.596, 6.167], [4.118, 2.778, 13.713], [2.412, 4.269, 6.227], [4.08, 8.147, 11.808], [6.878, 1.554, 10.174], [9.667, 7.594, 5.863], [8.064, 9.692, 5.348], [3.191, 5.535, 9.652], [0.899, 9.18, 9.108], [7.376, 5.182, 8.358], [8.264, 6.128, 9.378], [10.391, 4.592, 12.596], [3.47, 3.912, 9.753], [4.686, 5.537, 22.41], [4.356, 7.286, 24.221], [3.207, 9.037, 23.795], [7.164, 3.787, 24.175], [1.532, 6.488, 15.211], [9.609, 7.29, 24.218], [7.207, 9.04, 22.215], [7.151, 2.401, 15.651], [0.543, 0.287, 22.689], [0.749, 3.81, 20.446], [5.8, 3.786, 22.696], [8.547, 7.155, 19.912], [3.21, 2.036, 23.793], [1.912, 3.792, 24.171], [8.802, 9.274, 18.511], [7.213, 5.531, 22.213], [0.821, 2.034, 18.608], [7.46, 9.064, 20.078], [4.683, 2.037, 22.402], [4.682, 9.04, 22.41], [9.934, 5.54, 22.405], [1.911, 0.287, 24.161], [9.608, 3.792, 24.222], [2.224, 9.007, 20.112], [3.571, 1.773, 18.45], [8.463, 5.537, 23.798], [5.798, 0.289, 22.7], [9.606, 0.283, 24.217], [8.461, 2.038, 23.803], [8.576, 4.007, 19.868], [1.958, 2.041, 22.209], [10.06, 3.775, 18.475], [2.217, 2.042, 20.088], [7.213, 2.038, 22.217], [3.261, 3.797, 20.176], [9.934, 2.041, 22.413], [3.337, 0.259, 20.423], [0.353, 7.292, 14.055], [9.927, 9.037, 22.4], [7.167, 7.287, 24.167], [10.074, 0.333, 18.969], [1.958, 9.034, 22.208], [1.962, 5.536, 22.208], [7.501, 2.11, 20.09], [7.294, 5.55, 20.137], [4.352, 0.292, 24.221], [4.736, 7.269, 18.902], [3.21, 5.536, 23.796], [6.036, 7.319, 20.571], [4.797, 0.154, 18.991], [2.069, 5.505, 20.01], [6.224, 1.816, 18.6], [8.727, 4.8, 17.108], [0.549, 5.615, 18.522], [0.548, 3.791, 22.694], [9.278, 6.048, 14.553], [1.914, 7.289, 24.165], [9.98, 0.642, 16.754], [0.848, 9.129, 18.598], [8.461, 9.036, 23.797], [7.164, 0.291, 24.176], [10.103, 7.538, 18.681], [3.337, 7.191, 20.345], [4.354, 3.783, 24.216], [0.547, 7.291, 22.69], [5.796, 7.288, 22.697], [0.832, 0.291, 20.574], [3.381, 5.646, 18.301], [6.13, 3.764, 20.557], [3.608, 8.98, 18.576], [8.777, 1.962, 18.43], [8.35, -0.023, 14.748], [5.665, 3.135, 13.541], [6.112, 8.997, 18.602], [1.571, 7.888, 12.639], [0.133, 9.04, 15.005], [9.363, 7.286, 16.812], [4.259, 3.246, 16.542], [0.345, 1.434, 14.461], [2.844, 5.107, 16.075], [9.906, -0.109, 14.248], [3.908, 1.564, 16.436], [4.577, 6.215, 15.692], [8.604, 0.364, 20.412], [2.206, 0.966, 16.424], [0.799, 7.321, 20.49], [6.071, 5.671, 18.577], [0.677, 1.711, 16.161], [1.877, 4.25, 12.095], [5.105, 0.406, 16.819], [8.423, 6.132, 15.989], [4.006, 1.481, 14.698], [4.838, 3.765, 18.678], [6.085, 0.222, 20.585], [7.518, 0.792, 16.806], [6.992, 7.201, 15.488]]}, "notes_on_the_results": {"known_limit": "Where our DFT code holds a lanthanide's 4f shell in the core, it uses pslibrary's PAW files with an added f projector. That projector was set by agreement with VASP, so a repeat in VASP isn't wholly independent. "}, "run_times": ["melt and quench of 2 cells with the learned potential PET-MAD, 64 runs (168 atoms): 2,543 to 5,725 s each on 4 vCPUs (AMD EPYC, Intel Xeon).", "r²SCAN relaxation in our DFT code, 128 runs (168 atoms): 115 to 1,198 s each on 16 vCPUs (AMD EPYC, Intel Xeon).", "HSE06 single point in our DFT code, 4 runs (168 atoms): 693 to 1,513 s each on 16 vCPUs (AMD EPYC, Intel Xeon)."]}